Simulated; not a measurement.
{"formula": "RbSnIO6", "space_group": "P6_322", "property": "elastic stiffness", "method": {"name": "r²SCAN, from the stresses under strains of about 1% with the atoms relaxed, at 0 K", "program": "dft", "known_error": "In our tests of r²SCAN on semiconductors and insulators without moments, the bulk modulus was typically 6% from the measured one (167 crystals), and the shear modulus 4%, mostly too high (57)."}, "notes": ["The constants are the independent ones, in Voigt's notation, with x along a and y in the plane of a and b.", "The first three moduli are a polycrystal's, as Hill's means of Reuss's and Voigt's bounds, and they give the sound speeds and the Debye temperature. The hydrostatic bulk modulus is a single crystal's, in the limit of zero pressure. The minimum conductivity is Cahill's estimate of what vibrations alone would carry in the same solid fully disordered, at high temperature, and isn't the crystal's.", "An elastically stable crystal can still have unstable vibrations.", "The values leave out spin–orbit coupling.", "The remaining notes are on the crystal's structure and ground state.", "The gap in r²SCAN is typically 20 to 30% too narrow, by our tests."], "caution": "Some of these results are doubtful; see the notes after them.", "values": {"bulk_modulus_GPa": 53.3, "shear_modulus_GPa": 24.7, "young_modulus_GPa": 64.2, "poisson_ratio": 0.3, "elastically_stable": true, "elastic_constants_GPa": {"C11": 156, "C12": 84.5, "C13": 18.3, "C33": 45.7, "C44": 13.8}, "density_g_per_cm3": 4.6, "hydrostatic_bulk_modulus_GPa": 39.9, "bulk_modulus_bounds_GPa": [39.9, 66.7], "shear_modulus_bounds_GPa": [20.9, 28.5], "universal_anisotropy_index": 2.5, "bulk_over_shear_modulus": 2.16, "young_moduli_along_x_y_z_GPa": [109, 109, 42.9], "linear_compressibilities_along_x_y_z_per_TPa": [2.65, 2.65, 19.8], "longitudinal_sound_speed_km_per_s": 4.33, "transverse_sound_speed_km_per_s": 2.32, "mean_sound_speed_km_per_s": 2.59, "debye_temperature_K": 299, "minimum_lattice_thermal_conductivity_W_per_m_K": 0.75}, "structure": {"cell": {"a": 5.306, "c": 12.652}, "sites": [["Rb", "2a", 0, 0, 0], ["Sn", "2c", "1/3", "2/3", 0.25], ["I", "2d", "1/3", "2/3", 0.75], ["O", "12i", 0.0254, 0.3944, 0.8364]], "relaxed_in": "r²SCAN", "starting_structure": "a calculated one from the Materials Project"}, "ground_state": {"method": "r²SCAN", "program": "dft", "energy_above_hull_meV_per_atom": 38, "magnetic_order": "none"}, "notes_on_the_results": {"notes": ["The crystal is so anisotropic that its polycrystal's moduli are only a rough guide."]}, "run_times": {"this_property": ["r²SCAN relaxation in a fixed cell for the elastic constants, 5 runs (18 atoms, 108 k-points): from 17 s (1 step) to 3.6 min (6 steps) on 4 vCPUs (Intel Xeon), summing to 9.9 min."]}}